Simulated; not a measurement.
{"formula": "BiGaSnO5", "space_group": "C2/c", "property": "band gap", "method": {"name": "HSE06, without phonons or spin–orbit coupling, but for the values that name the coupling", "program": "dft", "known_error": "In our tests on 56 compounds of Tl, Pb or Bi, HSE06 without spin–orbit coupling missed the measured gap by 0.5 eV on average, and was usually too wide."}, "notes": ["The change that spin–orbit coupling makes to the gap is from HSE06 made self-consistent with it.", "In our tests on 16 gaps under 4 eV, HSE06 with the coupling was 0.2 eV narrower than measured on average, and it can be 1 eV narrower in an ionic crystal."], "values": {"band_gap_eV": 3.16, "gap_type": "direct", "valence_top_at": "Γ", "conduction_bottom_at": "Γ", "least_direct_gap_eV": 3.16, "band_gap_with_spin_orbit_eV": 2.74, "least_direct_gap_with_spin_orbit_eV": 2.74}, "structure": {"cell": {"a": 6.805, "b": 9.292, "c": 7.356, "beta": 113.64}, "sites": [["Bi", "4e", 0, 0.3271, 0.25], ["Ga", "4e", 0, 0.6787, 0.25], ["Sn", "4a", 0, 0, 0], ["O", "4e", 0, 0.086, 0.25], ["O", "8f", 0.111, 0.2085, 0.6067], ["O", "8f", 0.1865, 0.4462, 0.9302]], "relaxed_in": "r²SCAN", "starting_structure": "a calculated one from the Alexandria database"}, "ground_state": {"method": "r²SCAN", "program": "dft", "energy_above_hull_meV_per_atom": 61, "band_gap_eV": 2.43, "band_gap_with_spin_orbit_eV": 2.04, "magnetic_order": "none"}, "run_times": {"this_property": ["HSE06 single point with band energies (16 atoms, 45 k-points, bands at 5 k-points): 33 s on 16 vCPUs (AMD EPYC).", "HSE06 single point (16 atoms, 3×3×3 k-mesh): 13 s on 16 vCPUs (AMD EPYC).", "HSE06+SOC single point (16 atoms, 3×3×3 k-mesh): 58 s on 16 vCPUs (AMD EPYC).", "Together these used 28 vCPU-minutes."]}}